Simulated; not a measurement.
{"formula": "BaO", "space_group": "Fm-3m", "property": "the elastic constants, and the bulk, shear and Young's moduli", "method": {"name": "small strains, starting from the crystal as relaxed in r²SCAN", "program": "our DFT code", "run_in": "r²SCAN", "as_run": ["Our DFT code strained the relaxed crystal, in r²SCAN."], "in_general": "The cell is strained slightly along each independent direction, its atoms are relaxed, and the elastic constants are read from the stresses, in the ground state's own method and magnetic order. The moduli are Hill's means for a dense polycrystal at 0 K. They say how a perfect crystal gives at first, and nothing of when it yields or breaks. Our DFT code, VASP or ABINIT gives the forces and stresses, and our own scripts fit the constants to them. Outside our DFT code they also relax the atoms, and they correct VASP's stress for its cutoff."}, "notes": ["Our DFT code strained the relaxed crystal, in r²SCAN."], "structure": {"cell": {"a": 5.544}, "sites": [["Ba", "4a", 0, 0, 0], ["O", "4b", 0.5, 0.5, 0.5]], "relaxed_in": "r²SCAN", "starting_structure": "a measured one from the Crystallography Open Database"}, "values": {"bulk_modulus_in_GPa": 76, "shear_modulus_in_GPa": 37, "Young's_modulus_in_GPa": 96}, "notes_on_the_results": {"notes": ["Elastic constants in GPa (atoms relaxed under strains of about 1%): C₁₁ = 132, C₁₂ = 48.0, C₄₄ = 34.5.", "A polycrystal, by Hill's mean: bulk modulus 75.9 GPa, shear modulus 37.3 GPa, Young's modulus 96.1 GPa, Poisson's ratio 0.29."]}, "run_times": {"this_calculation": ["Our DFT code, r²SCAN relaxation in a fixed cell for the elastic constants, 2 runs (2 atoms, 432 k-points, 1 step): 3 to 18 s each on 4 vCPUs (Intel Xeon)."]}}